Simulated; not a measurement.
{"formula": "Na2Ge2S5", "space_group": "Cmcm", "property": "refractive index and optical absorption", "method": {"name": "r²SCAN by independent particles, moved to HSE06's gap, without excitons, local fields, phonons or spin–orbit coupling", "program": "dft", "known_error": "In our tests on 54 crystals with direct gaps over 1.2 eV, it missed the refractive index measured below the gap by 3% on average, while Abbe numbers were about a quarter too high, and absorption near the edge was often only half the measured."}, "notes": ["The onsets share the error of HSE06's gap. In our tests on 150 semiconductors to which it gave 1 to 4 eV, HSE06 missed the measured gap by 0.3 eV on average, and was up to about 1 eV too narrow in ionic ones.", "Coordinates of k are in the reciprocal axes of the conventional cell.", "The remaining notes are on the crystal's structure and ground state.", "A real form can lie above another if it is made at high pressure or temperature. DFT can also misrank two forms, as r²SCAN puts rutile above anatase, and hcp Co above bcc.", "The gap in r²SCAN is typically 20 to 30% too narrow, by our tests."], "caution": "The crystal's structure or ground state is in some doubt; see the notes after the results.", "values": {"refractive_index_at_long_wavelengths": 2.13, "electronic_permittivity": 4.52, "refractive_index_at_589_nm": 2.21, "refractive_index_at_589_nm_by_polarisation": {"along a": 2.25, "along b": 2.2, "along c": 2.19}, "birefringence_at_long_wavelengths": 0.049, "birefringence_at_589_nm": 0.061, "abbe_number": 17, "onset_of_direct_absorption_at_1_per_μm_eV": 3.88, "onset_above_band_gap_eV": 0.12, "onset_of_direct_absorption_at_10_per_μm_eV": 4.25, "direct_absorption_at_589_nm_per_μm": 0, "efficiency_of_an_ideal_solar_cell_0.5_μm_thick_by_direct_absorption_percent": 0.1}, "structure": {"cell": {"a": 12.898, "b": 12.924, "c": 10.589}, "sites": [["Na", "8e", 0.1486, 0, 0], ["Na", "8g", 0.1635, 0.2524, 0.25], ["Ge", "8f", 0, 0.2554, 0.5807], ["Ge", "8g", 0.1384, 0.546, 0.25], ["S", "4c", 0, 0.4436, 0.25], ["S", "4c", 0, 0.8462, 0.25], ["S", "8f", 0, 0.1571, 0.0829], ["S", "8g", 0.2255, 0.9522, 0.25], ["S", "16h", 0.1446, 0.3524, 0.5779]], "relaxed_in": "r²SCAN", "starting_structure": "a measured one from the Crystallography Open Database"}, "ground_state": {"method": "r²SCAN", "program": "dft", "energy_above_hull_meV_per_atom": 7, "magnetic_order": "none"}, "notes_on_the_results": {"notes": ["Every transition is moved up by 0.71 eV, which makes the least direct gap 3.80 eV, as in HSE06. The band gap in HSE06 is 3.76 eV, and without phonons nothing is absorbed between the two.", "The transition across r²SCAN's least direct gap, at the zone-boundary point k = (0, 1, 0), is forbidden or nearly so: its Kane energy 2|p|²/m is under 0.01 eV. The first transition at that point whose mean Kane energy is 1 eV or more lies 0.63 eV higher.", "Some polarisation reaches 1 per μm at 3.87 eV, and at 4.04 eV all of them do, a spread of 0.18 eV. By axis, it is first reached at 3.87 eV along a, 4.04 eV along b and 3.87 eV along c.", "Up to 11 eV, the mean ε₂, smoothed by 0.1 eV, has 5 peaks, of which the lowest in energy and the most prominent are 5.0 at 4.8 eV, 7.6 at 6.2 eV, 7.1 at 7.4 eV and 8.2 at 8.4 eV.", "The remaining notes are on the crystal's structure and ground state.", "The crystal lies 7 meV per atom above another structure of this formula, one built by analogy with a form of Na₂Ge₂Se₅, in space group Pna2_1."]}, "run_times": {"this_property": ["HSE06 single point with band energies (36 atoms, 8 k-points, bands at 5 k-points): 30 s on 32 vCPUs (AMD EPYC).", "r²SCAN single point with independent-particle optics (36 atoms, 3×3×3 k-mesh, 313 bands, k·p interpolation between the k-points): 61 s on 16 vCPUs (AMD EPYC).", "r²SCAN single point with independent-particle optics (36 atoms, 3×3×3 k-mesh, 1 k-point for the optics, 71 empty bands): 19 s on 16 vCPUs (AMD EPYC).", "Together these used 37 vCPU-minutes."]}}